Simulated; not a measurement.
{"series": "Guests put into the same voids of amorphous Ni₅₀Ta₅₀, in which only the guest changes", "guest": "La", "host": "amorphous Ni₅₀Ta₅₀", "what": "One extra La atom, put in turn into each cell's roomiest void and the roomiest that lies 4.5 Å or more from that, and the lowest way that was found out of the place in which it comes to rest. That can be the site of a host atom, which it has pushed away. These are single hops, often uphill or with neighbours moving too, and not a path across the film.", "method": "Plane-wave PAW DFT in our DFT code, in neutral cells at the host's own lattice, with a Gaussian smearing of 0.1 eV and no vibrational terms. r²SCAN relaxed the atoms to about 0.025 eV/Å, and ran climbing-image elastic bands to 0.06, at the one k-point (¼, ¼, ¼) and without the program's default test that a top has only one unstable direction. Its energies are single points with a search for lower electronic states, on a shifted 2×2×2 mesh, with a smooth cutoff centred on 510 eV, and are extrapolated to no smearing. PBEsol and RPBE have the same structures, scaled to the host's volume in that functional, with no relaxation or search of their own, so a very low barrier can come out negative. They start from r²SCAN's state, or for a foreign guest from V to Ni afresh, with a moment on it.", "search": "The learned potential PET-MAD-S 1.6 let the guest fall, up to six times, to any lower state that it found within 2 Å or behind a barrier under 0.3 eV. It then pulled it in up to 16 directions until it rested in a well 2 Å or more away, and relaxed up to six of those paths. r²SCAN ran up to four of the lowest. From r²SCAN's start, another learned potential then made bands to up to 32 points around the guest, and r²SCAN ran up to three of the lowest. Where r²SCAN met a lower start, both searches proposed again from there, for up to six rounds in all. r²SCAN's lowest band from the last start that moves the guest 1.8 Å or more is given, with any that ends in a well preferred.", "definitions": "The solution energy is the cell's with the guest, less the host's and that of an atom of the guest's element. Where the host relaxed to a lower state once the guest was taken out, that state is the reference (host_settled_by_eV). The barrier is the path's top over its start, and the top over the element is the sum of those two. Any settling of the glass along the path counts in its top and end. An element's reference is its crystal, relaxed in each functional: double hexagonal close-packed La. A rate is (kT/h) exp(−barrier/kT), with that prefactor assumed, for a guest that is already at the start. It ignores the hop back, and so is no rate of diffusion. Neighbours lie within 0.45 Å of the sum of the two covalent radii. Charges and volumes are Bader's, and are null where the program warned of unstable basins at or beside the guest, and for Be, whose charges proved erratic. Moments are Hirshfeld's, and in a host that is otherwise no magnet a small one on the cell alone may be an artefact. atoms_near lists those within 3.6 Å of the guest, by their x, y and z from it in Å. band is at the one k-point, and gives each image's distance of the guest from its start in Å, and its energy in eV. Of the other bands, an unfinished one was usually stopped as too high, so its top is no saddle, and one to no well ends under 0.05 eV below its top. band's_warnings are the program's own codes. estimated_change_at_a_relaxed_volume_eV comes from the pressures and the bulk modulus, and isn't included in any value.", "lab_check": "This missed its check. In 16 scored cases in glasses of metals alone, the main method's mean barrier was on average 48% from the measured activation energy of diffusion (Hahn et al., 1987; Dörner and Mehrer, 1991; Sharma et al., 1994; Faupel et al., 2003; Rigoni et al., 2024), and too low in all, where our mark was 20%. So these single hops' barriers and rates shouldn't be taken for those of long-range diffusion. Changes between guests in one glass were off by a mean of 0.18 eV, or 65% of their measured size, and 8 of the 8 over 0.3 eV had the right sign. Ag's mean barrier in CuZr was 32% over a doubtful measurement that we had set aside beforehand. No solution energy was checked.", "known_errors": "Sites differ, so in nitrides and carbides a case's mean solution energy has a standard error of about 0.24 eV (34% of its typical size), and its mean barrier one of 0.23 eV (18%). In other hosts those are 0.16 eV (26%) and 0.18 eV (16%). A missed path leaves a barrier too high, and a missed site leaves a solution energy too high and usually its barrier too low. A settling of the glass that no run exposed counts as binding, and leaves a solution energy too low. The later rounds of the search lowered the first round's top by over 0.1 eV in 161 of 791 voids. In 5% of hops the motion across the top is chiefly the host's, so the barrier of the guest's own step may differ. In 15 cases, a search twice as hard from another seed moved 90 solution energies by a mean of 0.24 eV (31% of their mean size): 22 down and 14 up by over 0.1 eV, and at worst by 2.0. It moved 88 barriers by a mean of 0.29 eV (22% of their mean size): 22 down and 24 up by over 0.1 eV, and at worst by 2.5. It moved those 15 cases' mean barriers by a mean of 0.16 eV (12% of their mean size). Going from the one k-point to the mesh moved 1309 barriers of voids and vacancies by a mean of 0.05 eV (5% of their mean size), and a 3×3×3 mesh then moved 16 voids' barriers by a mean of 0.02 eV (1% of their mean size). VASP's r²SCAN, on the same structures, differed from 23 barriers by a mean of 0.005 eV (0.5% of their mean size). The test of a top's order left 13 voids' barriers unchanged, 12 of them in metallic glasses. Three more, in trial cells of nitrides, gave no comparison, as the repeat found a lower start. No larger cell was tried.", "the_host": {"cells": "3 periodic cells with no surface, chosen from four or five for a low energy and no strong Bragg peak, though so small a cell can be partly ordered or demixed. Learned potentials quenched them from the melt (NEP89, under 1 GPa, at about 2 and 8 K/ps). The learned PET-MAD-S 1.6 annealed each briefly and kept whichever of 450 or more local disturbances, swaps of unlike atoms among them, lowered it, and r²SCAN relaxed it to about zero stress. Such a glass can still settle further, and a deposited film can be more porous, less pure or crystalline.", "atoms_in_a_cell": {"Ni": 50, "Ta": 50}, "in_r²SCAN_without_spin": {"density_g_cm3": 13.91, "one_cell's_rough_bulk_modulus_GPa": 230, "states_at_the_Fermi_level_per_eV_and_atom": 0.83, "mean_Bader_charges_e": {"Ni": -0.81, "Ta": 0.81}}}, "over_the_voids": {"solution_energy_eV": {"count": 6, "mean": {"r²SCAN": 2.78, "PBEsol": 2.49, "RPBE": 2.5}, "r²SCAN's_range": [2.26], "r²SCAN's_standard_error": 0.19, "methods'_agreement_beyond_0.05_eV": {"on_each_member's_sign": {"agree": 6, "disagree": 0}, "on_each_pair's_order": {"agree": 12, "disagree": 1, "too_close_to_tell": 2}}}, "barrier_eV": {"count": 6, "mean": {"r²SCAN": 1.77, "PBEsol": 1.78, "RPBE": 1.65}, "r²SCAN's_standard_error": 0.25, "methods'_agreement_beyond_0.05_eV": {"on_each_member's_sign": {"agree": 6, "disagree": 0}, "on_each_pair's_order": {"agree": 14, "disagree": 0, "too_close_to_tell": 1}}}, "top_over_the_element_eV": {"count": 6, "mean": {"r²SCAN": 4.55, "PBEsol": 4.27, "RPBE": 4.15}, "r²SCAN's_standard_error": 0.35, "methods'_agreement_beyond_0.05_eV": {"on_each_member's_sign": {"agree": 6, "disagree": 0}, "on_each_pair's_order": {"agree": 13, "disagree": 1, "too_close_to_tell": 1}}}}, "voids": [{"cell": 1, "took_the_site_of_a_host_atom": "Ni", "barrier_eV": {"PBEsol": 2.55, "RPBE": 2.46}, "end_over_start_eV": {"PBEsol": 0.45, "RPBE": 0.4}, "log10_of_the_hop's_rate_per_s": {"100 °C": {"r²SCAN": -22.1, "PBEsol": -21.6, "RPBE": -20.4, "spread": 1.7}, "400 °C": {"r²SCAN": -6.3, "PBEsol": -6.0, "RPBE": -5.3, "spread": 1.0}}, "in_r²SCAN": {"start's_distance_from_the_void_Å": 1.7, "at_the_start": {"neighbours": {"Ni": {"count": 7, "shortest_Å": 2.49, "mean_Å": 2.98}, "Ta": {"count": 11, "shortest_Å": 2.78, "mean_Å": 3.42}}, "charge_e": 0.84, "volume_Å³": 19.0, "moment_μB": 0.0}, "host_atoms_displaced_over_1_Å_at_the_start": {"Ni": 2}, "rise_in_the_cell's_pressure_on_insertion_GPa": 4.87, "estimated_change_at_a_relaxed_volume_eV": {"solution_energy": -0.46, "barrier": -0.14}, "at_the_top": {"neighbours": {"Ni": {"count": 4, "shortest_Å": 2.36, "mean_Å": 2.71}, "Ta": {"count": 12, "shortest_Å": 2.68, "mean_Å": 3.46}}, "charge_e": 0.6, "volume_Å³": 20.1, "moment_μB": 0.0}, "moving_most_across_the_top": "the guest", "at_the_end": {"neighbours": {"Ni": {"count": 7, "shortest_Å": 2.74, "mean_Å": 3.03}, "Ta": {"count": 11, "shortest_Å": 2.78, "mean_Å": 3.41}}, "charge_e": 0.82, "volume_Å³": 19.6, "moment_μB": 0.0}, "jump_Å": 3.65, "neighbours_left_behind": 12, "other_atoms_that_moved_over_1_Å": ["Ni 2.7", "Ta 2.5", "Ta 1.7", "Ni 1.1", "Ni 1.1", "Ta 1.1", "Ni 1.0"], "band": [[0.0, 0.0], [0.2, 0.28], [0.5, 0.49], [0.9, 1.07], [1.4, 1.58], [2.2, 2.22], [3.0, 2.47], [3.7, 2.31], [3.8, 1.45], [3.7, 0.66], [3.6, 0.45]], "other_bands'_tops_eV": ["2.95 (unfinished)", "3.25 (unfinished)"], "moved_with_spin": false, "rise_in_the_cell's_pressure_from_start_to_top_GPa": 0.71}}, {"cell": 1, "took_the_site_of_a_host_atom": "Ta", "solution_energy_eV": {"r²SCAN": 2.26, "PBEsol": 2.02, "RPBE": 2.08}, "barrier_eV": {"r²SCAN": 2.24, "PBEsol": 2.14, "RPBE": 2.1}, "top_over_the_element_eV": {"r²SCAN": 4.5, "PBEsol": 4.15, "RPBE": 4.18}, "end_over_start_eV": {"r²SCAN": 1.79, "PBEsol": 1.65, "RPBE": 1.68}, "log10_of_the_hop's_rate_per_s": {"100 °C": {"r²SCAN": -17.4, "PBEsol": -16.0, "RPBE": -15.5, "spread": 1.9}, "400 °C": {"r²SCAN": -3.6, "PBEsol": -2.8, "RPBE": -2.6, "spread": 1.0}}, "in_r²SCAN": {"start's_distance_from_the_void_Å": 2.8, "at_the_start": {"neighbours": {"Ni": {"count": 8, "shortest_Å": 2.65, "mean_Å": 2.93}, "Ta": {"count": 9, "shortest_Å": 2.72, "mean_Å": 3.36}}, "charge_e": 0.94, "volume_Å³": 18.8, "moment_μB": 0.0}, "host_atoms_displaced_over_1_Å_at_the_start": {"Ni": 1, "Ta": 3}, "rise_in_the_cell's_pressure_on_insertion_GPa": 4.59, "estimated_change_at_a_relaxed_volume_eV": {"solution_energy": -0.41, "barrier": -0.02}, "at_the_top": {"neighbours": {"Ni": {"count": 9, "shortest_Å": 2.54, "mean_Å": 3.07}, "Ta": {"count": 9, "shortest_Å": 2.66, "mean_Å": 3.36}}, "charge_e": 0.59, "volume_Å³": 18.8, "moment_μB": 0.0, "atoms_near": "Ni 1.53 0.77 -1.88; Ta 0.82 -2.51 -0.29; Ni -1.77 -1.62 -1.19; Ta -0.43 1.68 2.06; Ni 2.50 -0.41 0.96; Ta -2.63 0.76 -0.56; Ni 0.77 -0.88 2.58; Ni -1.11 0.61 -2.67; Ta 0.05 2.80 -1.23; Ni -2.86 -0.92 1.30; Ta 2.12 2.45 0.72; Ni 2.89 -1.45 -1.20; Ni -1.82 2.91 0.35; Ta -1.04 -2.50 2.25"}, "moving_most_across_the_top": "Ni, 2.5 Å from the guest", "at_the_end": {"neighbours": {"Ni": {"count": 8, "shortest_Å": 2.62, "mean_Å": 2.99}, "Ta": {"count": 9, "shortest_Å": 2.66, "mean_Å": 3.34}}, "charge_e": 0.57, "volume_Å³": 18.7, "moment_μB": 0.0}, "jump_Å": 2.1, "neighbours_left_behind": 6, "other_atoms_that_moved_over_1_Å": ["Ni 2.7", "Ni 1.6", "Ta 1.0"], "band": [[0.0, 0.0], [0.1, 0.13], [0.2, 0.3], [0.5, 0.66], [0.8, 1.11], [1.2, 1.53], [1.7, 2.02], [1.9, 2.26], [2.0, 2.15], [2.1, 1.85], [2.1, 1.78]], "other_bands'_tops_eV": ["2.26"], "moved_with_spin": false, "rise_in_the_cell's_pressure_from_start_to_top_GPa": 0.1}}, {"cell": 2, "took_the_site_of_a_host_atom": "Ta", "solution_energy_eV": {"r²SCAN": 2.38, "PBEsol": 2.06, "RPBE": 2.21}, "barrier_eV": {"r²SCAN": 1.77, "PBEsol": 2.01, "RPBE": 1.69}, "top_over_the_element_eV": {"r²SCAN": 4.15, "PBEsol": 4.07, "RPBE": 3.9}, "end_over_start_eV": {"r²SCAN": 0.5, "PBEsol": 0.72, "RPBE": 0.47}, "log10_of_the_hop's_rate_per_s": {"100 °C": {"r²SCAN": -11.0, "PBEsol": -14.3, "RPBE": -10.0, "spread": 4.3}, "400 °C": {"r²SCAN": -0.1, "PBEsol": -1.9, "RPBE": 0.5, "spread": 2.4}}, "in_r²SCAN": {"start's_distance_from_the_void_Å": 1.7, "at_the_start": {"neighbours": {"Ni": {"count": 7, "shortest_Å": 2.55, "mean_Å": 3.14}, "Ta": {"count": 11, "shortest_Å": 2.84, "mean_Å": 3.31}}, "charge_e": 0.72, "volume_Å³": 19.4, "moment_μB": 0.0}, "host_atoms_displaced_over_1_Å_at_the_start": {"Ni": 1, "Ta": 2}, "rise_in_the_cell's_pressure_on_insertion_GPa": 4.29, "estimated_change_at_a_relaxed_volume_eV": {"solution_energy": -0.36, "barrier": -0.28}, "at_the_top": {"neighbours": {"Ni": {"count": 7, "shortest_Å": 2.44, "mean_Å": 2.7}, "Ta": {"count": 9, "shortest_Å": 2.89, "mean_Å": 3.45}}, "charge_e": 0.89, "volume_Å³": 18.5, "moment_μB": 0.0}, "moving_most_across_the_top": "Ni, 2.4 Å from the guest", "at_the_end": {"neighbours": {"Ni": {"count": 7, "shortest_Å": 2.57, "mean_Å": 2.79}, "Ta": {"count": 10, "shortest_Å": 2.74, "mean_Å": 3.45}}, "charge_e": 0.96, "volume_Å³": 18.7, "moment_μB": 0.0}, "jump_Å": 2.18, "neighbours_left_behind": 8, "other_atoms_that_moved_over_1_Å": ["Ni 3.1", "Ta 1.9", "Ta 1.4", "Ta 1.3", "Ta 1.1", "Ni 1.1"], "band": [[0.0, 0.0], [0.3, 0.34], [0.5, 0.89], [0.5, 0.89], [0.9, 0.81], [1.2, 0.92], [1.5, 0.99], [1.8, 1.46], [2.1, 1.87], [2.2], [2.2, 0.5]], "moved_with_spin": false, "rise_in_the_cell's_pressure_from_start_to_top_GPa": 1.44}}, {"cell": 2, "barrier_eV": {"PBEsol": 0.96, "RPBE": 0.91}, "end_over_start_eV": {"PBEsol": 0.76, "RPBE": 0.63}, "log10_of_the_hop's_rate_per_s": {"100 °C": {"r²SCAN": 1.2, "PBEsol": 0.0, "RPBE": 0.6, "spread": 1.2}, "400 °C": {"r²SCAN": 6.7, "PBEsol": 6.0, "RPBE": 6.3, "spread": 0.7}}, "in_r²SCAN": {"start's_distance_from_the_void_Å": 2.1, "at_the_start": {"neighbours": {"Ni": {"count": 6, "shortest_Å": 2.48, "mean_Å": 2.97}, "Ta": {"count": 10, "shortest_Å": 2.83, "mean_Å": 3.32}}, "charge_e": 0.79, "volume_Å³": 19.7, "moment_μB": 0.0, "atoms_near": "Ni -0.22 2.46 0.18; Ni 1.29 -1.09 2.18; Ni 1.19 1.49 2.00; Ta 1.62 0.31 -2.30; Ta -1.01 -1.79 -2.00; Ta -2.36 -1.41 1.45; Ni -2.91 -0.01 -1.22; Ta -2.68 1.46 0.91; Ni -1.12 0.79 -2.89; Ta 1.22 -2.95 -0.56; Ta -0.68 0.17 3.28; Ni 0.28 2.69 -2.12; Ta 3.28 -1.04 0.14; Ta 2.46 2.42 -0.17"}, "host_atoms_displaced_over_1_Å_at_the_start": {"Ni": 4}, "rise_in_the_cell's_pressure_on_insertion_GPa": 4.49, "estimated_change_at_a_relaxed_volume_eV": {"solution_energy": -0.39, "barrier": -0.04}, "at_the_top": {"neighbours": {"Ni": {"count": 5, "shortest_Å": 2.39, "mean_Å": 2.58}, "Ta": {"count": 11, "shortest_Å": 2.67, "mean_Å": 3.52}}, "charge_e": 0.71, "volume_Å³": 18.6, "moment_μB": 0.0, "atoms_near": "Ni 0.39 2.31 -0.45; Ni -1.41 0.29 -2.06; Ni 0.42 1.03 2.28; Ta 2.37 -1.13 -0.45; Ni 0.97 -1.61 1.95; Ni -2.60 -0.89 0.22; Ta -0.64 -2.85 -0.29; Ta -2.39 2.10 -0.07; Ta -2.23 0.58 2.30; Ta 0.51 -1.34 -3.00; Ta 2.86 1.73 1.34"}, "moving_most_across_the_top": "Ni, 2.5 Å from the guest", "at_the_end": {"neighbours": {"Ni": {"count": 6, "shortest_Å": 2.46, "mean_Å": 2.84}, "Ta": {"count": 9, "shortest_Å": 2.83, "mean_Å": 3.28}}, "charge_e": 0.72, "volume_Å³": 19.1, "moment_μB": 0.0}, "jump_Å": 2.45, "neighbours_left_behind": 7, "other_atoms_that_moved_over_1_Å": ["Ni 2.2", "Ni 2.1", "Ni 1.8", "Ta 1.4"], "band": [[0.0, 0.0], [0.4, 0.14], [0.7, 0.52], [0.7, 0.5], [0.7, 0.65], [0.9, 0.74], [1.1, 0.66], [1.5, 0.78], [1.8], [2.2, 0.66], [2.5, 0.59]], "band's_warnings": ["neb_end_point"], "other_bands'_tops_eV": ["2.04 (unfinished)"], "moved_with_spin": false, "rise_in_the_cell's_pressure_from_start_to_top_GPa": 0.22}}, {"cell": 3, "solution_energy_eV": {"r²SCAN": 3.19, "PBEsol": 2.82, "RPBE": 2.67}, "barrier_eV": {"r²SCAN": 1.77, "PBEsol": 1.75, "RPBE": 1.66}, "top_over_the_element_eV": {"r²SCAN": 4.97, "PBEsol": 4.56, "RPBE": 4.32}, "end_over_start_eV": {"r²SCAN": 0.67, "PBEsol": 0.53, "RPBE": 0.67}, "log10_of_the_hop's_rate_per_s": {"100 °C": {"r²SCAN": -11.1, "PBEsol": -10.7, "RPBE": -9.5, "spread": 1.6}, "400 °C": {"r²SCAN": -0.1, "PBEsol": 0.1, "RPBE": 0.7, "spread": 0.8}}, "in_r²SCAN": {"start's_distance_from_the_void_Å": 1.1, "at_the_start": {"neighbours": {"Ni": {"count": 7, "shortest_Å": 2.5, "mean_Å": 2.94}, "Ta": {"count": 12, "shortest_Å": 2.84, "mean_Å": 3.51}}, "charge_e": 1.06, "volume_Å³": 19.2, "moment_μB": 0.0}, "host_atoms_displaced_over_1_Å_at_the_start": {"Ni": 4, "Ta": 2}, "rise_in_the_cell's_pressure_on_insertion_GPa": 5.03, "estimated_change_at_a_relaxed_volume_eV": {"solution_energy": -0.5, "barrier": -0.07}, "at_the_top": {"neighbours": {"Ni": {"count": 7, "shortest_Å": 2.38, "mean_Å": 3.19}, "Ta": {"count": 11, "shortest_Å": 2.59, "mean_Å": 3.41}}, "charge_e": 0.71, "volume_Å³": 20.0, "moment_μB": 0.0}, "moving_most_across_the_top": "the guest", "at_the_end": {"neighbours": {"Ni": {"count": 6, "shortest_Å": 2.47, "mean_Å": 2.91}, "Ta": {"count": 8, "shortest_Å": 2.83, "mean_Å": 3.1}}, "charge_e": 0.6, "volume_Å³": 19.1, "moment_μB": 0.0}, "jump_Å": 2.6, "neighbours_left_behind": 12, "other_atoms_that_moved_over_1_Å": ["Ta 1.7", "Ta 1.4", "Ta 1.3", "Ni 1.3", "Ni 1.3", "Ni 1.2", "Ni 1.2", "Ta 1.2", "Ni 1.2", "Ni 1.1", "Ta 1.0"], "band": [[0.0, 0.0], [0.1, 0.64], [0.1, 0.89], [0.3, 1.27], [1.0, 1.78], [1.2, 0.89], [1.3, 0.47], [1.9, 1.4], [2.4, 1.28], [2.4, 1.21], [2.6, 0.71]], "band's_warnings": ["neb_end_point"], "other_bands'_tops_eV": ["2.89 (unfinished)"], "moved_with_spin": false, "rise_in_the_cell's_pressure_from_start_to_top_GPa": 0.35}}, {"cell": 3, "took_the_site_of_a_host_atom": "Ta", "solution_energy_eV": {"r²SCAN": 3.09, "PBEsol": 2.87, "RPBE": 2.71}, "barrier_eV": {"r²SCAN": 1.4, "PBEsol": 1.28, "RPBE": 1.08}, "top_over_the_element_eV": {"r²SCAN": 4.5, "PBEsol": 4.15, "RPBE": 3.79}, "end_over_start_eV": {"r²SCAN": 0.7, "PBEsol": 0.6, "RPBE": 0.54}, "log10_of_the_hop's_rate_per_s": {"100 °C": {"r²SCAN": -6.1, "PBEsol": -4.4, "RPBE": -1.7, "spread": 4.4}, "400 °C": {"r²SCAN": 2.6, "PBEsol": 3.6, "RPBE": 5.0, "spread": 2.4}}, "in_r²SCAN": {"start's_distance_from_the_void_Å": 2.0, "at_the_start": {"neighbours": {"Ni": {"count": 9, "shortest_Å": 2.6, "mean_Å": 3.01}, "Ta": {"count": 8, "shortest_Å": 3.02, "mean_Å": 3.37}}, "charge_e": 1.06, "volume_Å³": 19.1, "moment_μB": 0.0}, "host_atoms_displaced_over_1_Å_at_the_start": {"Ni": 2, "Ta": 1}, "rise_in_the_cell's_pressure_on_insertion_GPa": 5.17, "estimated_change_at_a_relaxed_volume_eV": {"solution_energy": -0.53, "barrier": -0.08}, "at_the_top": {"neighbours": {"Ni": {"count": 13, "shortest_Å": 2.59, "mean_Å": 3.04}, "Ta": {"count": 6, "shortest_Å": 3.03, "mean_Å": 3.51}}, "charge_e": 1.09, "volume_Å³": 18.7, "moment_μB": 0.0, "atoms_near": "Ni 2.47 0.27 0.71; Ni -1.12 -2.22 -0.81; Ni 2.00 0.84 -1.59; Ni -0.36 2.76 -0.15; Ni 1.30 -1.46 2.02; Ni 1.83 -2.18 -0.17; Ni -0.84 1.99 1.91; Ta -2.51 0.17 1.68; Ta -1.74 1.30 -2.14; Ni -2.97 -0.39 -0.73; Ni 1.64 2.54 1.41; Ni -0.15 -3.13 1.19; Ni 0.46 0.56 -3.34; Ni -2.73 2.07 0.12; Ta 0.77 -1.88 -2.83; Ta 1.18 0.82 3.20"}, "moving_most_across_the_top": "Ni, 2.7 Å from the guest", "at_the_end": {"neighbours": {"Ni": {"count": 12, "shortest_Å": 2.56, "mean_Å": 2.94}, "Ta": {"count": 6, "shortest_Å": 3.08, "mean_Å": 3.39}}, "charge_e": 1.1, "volume_Å³": 18.1, "moment_μB": 0.0}, "jump_Å": 2.37, "neighbours_left_behind": 8, "other_atoms_that_moved_over_1_Å": ["Ta 2.6", "Ni 2.4", "Ni 2.3", "Ni 1.5", "Ta 1.2"], "band": [[0.0, 0.0], [0.5, 0.68], [0.6, 1.17], [0.7, 1.16], [0.7, 1.12], [1.2, 1.35], [1.1, 1.48], [1.2, 1.07], [1.7], [2.1, 1.01], [2.4, 0.81]], "other_bands'_tops_eV": ["1.49 (to no well)", "1.89 (unfinished)"], "moved_with_spin": false, "rise_in_the_cell's_pressure_from_start_to_top_GPa": 0.4}}], "run_times": ["a search for paths on the learned potential PET-MAD-S 1.6 (101 atoms): 4,689 s on 16 vCPUs (Intel Xeon).", "r²SCAN relaxations and elastic bands in our DFT code, for a guest in a void, 7 runs (101 atoms): 76 to 271 s each on one H100.", "searches for saddles and their ends with a learned potential, and not DFT, 6 runs (101 atoms): 2 to 6 s each on one shared H100.", "searches for lower electronic states, and single points in r²SCAN, PBEsol and RPBE, in our DFT code, 7 runs (100 to 101 atoms): 60 to 196 s each on one H100.", "a search for paths on the learned potential PET-MAD-S 1.6 (101 atoms): 1,593 s on 4 vCPUs (AMD EPYC).", "r²SCAN relaxation of an element's crystal in our DFT code (4 atoms): 338 s on 8 vCPUs (AMD EPYC).", "PBEsol relaxation of an element's crystal in our DFT code (4 atoms): 19 s on 8 vCPUs (AMD EPYC).", "RPBE relaxation of an element's crystal in our DFT code (4 atoms): 20 s on 8 vCPUs (AMD EPYC).", "searches for lower electronic states, and single points in r²SCAN, PBEsol and RPBE, in our DFT code, 2 runs (100 atoms): 58 to 72 s each on one H200."]}